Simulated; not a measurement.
{"formula": "La2ZnScSe5", "space_group": "Cmc2_1", "property": "orbital make-up of the electronic states", "method": {"name": "r²SCAN, with Löwdin's projections of the states", "program": "our DFT code", "known_error": "In our tests on 61 crystals, our DFT code and VASP agreed within 0.05 eV on a centre and 1 point on a share nine times in ten, but another choice of orbitals often changes a share by 10 to 60% of itself, and typically moves a centre by 0.1 eV, or by 0.3 for an early metal's d and 0.7 for a metal's p."}, "notes": ["Our DFT code projects the states on free atoms' orbitals, made orthogonal by Löwdin's method, and our own script averages over energy, so counts and shares are approximate.", "A shell's centre is the mean energy of the middle 80% of its filled states, over all its element's atoms, and its marks are the means around their 10% and 90% points. Its count includes its share of the bonds, so a formally empty shell has one too.", "In our tests against measurement (in arXiv:1505.05245 and arXiv:2007.11150), r²SCAN put the d states of Zn and Cd 1.6 to 3.2 eV too high.", "Energies are from the Fermi level, and states are counted down to −12 eV, or −17 for La 5d, Zn 3d, Sc 3d and Se 4p. A shell may have gaps between its marks, so its centre is a mean and needn't be a level. Weight in a distant band can pull a mark far out, and the centre too.", "Densities of states are of both spins, and are converged to about 5%, except beside narrow peaks and in dips. Those at the Fermi level are averaged over about 0.1 eV, so beside a steep edge they take in its tail.", "The rest of the states lies in shells that aren't named, such as most elements' outer s, or in no orbital, as between the atoms. Most metals' empty p shells aren't projected on, so their neighbours' counts and shares take in part of that weight.", "The d shells of La and Sc are wide enough to take in part of the neighbours' states, so their weight in the filled states and at the Fermi level can be too high.", "The f shell of La is empty in the free atom, so its count is mixed in from other states, and its weight in the filled states and at the Fermi level depends much on the projection.", "These states are calculated without spin–orbit coupling, which would split Se 4p."], "values": {"filled_shells": {"La 5d": {"electrons_per_atom": 1.8, "centre_eV": null, "lower_mark_eV": null, "upper_mark_eV": -1.3}, "La 4f": {"electrons_per_atom": 0.2, "centre_eV": -3.04, "lower_mark_eV": -4.9, "upper_mark_eV": -0.2}, "Zn 3d": {"electrons_per_atom": 10.0, "centre_eV": -8.7, "lower_mark_eV": -8.9, "upper_mark_eV": -8.3}, "Sc 3d": {"electrons_per_atom": 1.7, "centre_eV": null, "lower_mark_eV": null, "upper_mark_eV": -0.5}, "Se 4p": {"electrons_per_atom": 4.7, "centre_eV": -4.36, "lower_mark_eV": -6.1, "upper_mark_eV": -3.0}}, "states_at_the_fermi_level_per_eV_per_atom": 0.24, "mean_states_per_eV_per_atom_in_ranges_from_the_fermi_level": {"−1.5 to 0 eV": 0.074, "−0.3 to 0 eV": 0.17, "0 to 0.3 eV": 0.58, "0 to 1.5 eV": 2.66}, "shares_at_the_fermi_level_percent": {"La 5d": 41, "Sc 3d": 30, "La 4f": 16, "Se 4p": 7, "the rest": 6}, "states_at_the_fermi_level_per_eV_per_atom_of_its_element": {"La 5d": 0.44, "La 4f": 0.17, "Zn 3d": 0.001, "Sc 3d": 0.63, "Se 4p": 0.029}}, "structure": {"cell": {"a": 4.049, "b": 17.654, "c": 12.353}, "sites": [["La", "4a", 0, 0.1176, 0], ["La", "4a", 0, 0.1319, 0.3749], ["Zn", "4a", 0, 0.4445, 0.2405], ["Sc", "4a", 0, 0.1997, 0.6714], ["Se", "4a", 0, 0.0471, 0.6349], ["Se", "4a", 0, 0.2906, 0.0228], ["Se", "4a", 0, 0.3101, 0.3249], ["Se", "4a", 0, 0.353, 0.6836], ["Se", "4a", 0, 0.4964, 0.9143]], "relaxed_in": "r²SCAN", "starting_structure": "a calculated one from the Alexandria database"}, "ground_state": {"method": "r²SCAN", "program": "our DFT code", "energy_above_hull_meV_per_atom": 61, "magnetic_order": "none"}, "notes_on_the_results": {"notes": ["Part of La 5d lies far down, among the s bands, which pull its lower mark down to −12.3 eV, and can pull its centre too, which comes out at −4.86 eV, so neither is given as a value.", "Part of Sc 3d lies far down, among the s bands, which pull its lower mark down to −9.4 eV, and can pull its centre too, which comes out at −3.96 eV, so neither is given as a value.", "Within 1.5 eV of the Fermi level the density of states, per eV and atom and averaged over about 0.1 eV, is highest (7.86) at +1.15 eV. It stays above half of that from +0.93 to +1.33 eV. Unaveraged, it is under 0.002, as in a gap or a very light band, from about −2.18 to −1.18 eV."]}, "run_times": {"this_property": ["Our DFT code, r²SCAN single point with density of states (18 atoms, 243 k-points, 1,734-point k-mesh for the density of states): 8.8 min on 16 vCPUs (Intel Xeon)."]}}